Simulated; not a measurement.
{"formula": "GdMoO4Br", "space_group": "P-1", "property": "electric field gradients and quadrupole couplings", "method": {"name": "r²SCAN", "program": "dft", "known_error": "In our tests on 74 crystals, none a known magnet or with a U, 83 quadrupole couplings lay typically 10% from the measured ones, but small ones can be far off, and in four salts with nearly degenerate d orbitals Fe's Mössbauer splittings were mostly 1.6 to 3 times too large."}, "notes": ["The gradients are for atoms at rest. Vzz is the tensor's principal value of largest size. A coupling is the size of eQVzz/h, for the isotope's tabulated quadrupole moment Q (Stone, IAEA, INDC(NDS)-0833, 2021). A site's number counts its element's sites in the structure's order.", "Spin–orbit coupling is left out, which can move the gradients at and beside Gd. In our tests it moved some heavy elements' by next to nothing, and Bi's in Bi₂Se₃ by over half.", "The gradient at Gd1 and Gd2 is less sure than the known error says: in our tests on three metals, Gd's was 0.4 to 1.6 times the measured one.", "The gradients are those of the magnetic state, whose order, uneven filling of the orbitals or slight distortion can give a site a gradient or an asymmetry that the structure's symmetry forbids. Where it makes a site's atoms differ, the largest is given. An NQR line leaves out the hyperfine field of that order, which would split it.", "The remaining notes are on the crystal's structure and ground state.", "The gap in r²SCAN is typically 20 to 30% too narrow, by our tests.", "r²SCAN can choose the wrong magnetic order, or give one to a crystal that really has none."], "caution": "Some of these results are doubtful; see the notes after them.", "structure": {"cell": {"a": 6.911, "b": 7.283, "c": 11.048, "alpha": 105.4, "beta": 107.39, "gamma": 92.94}, "sites": [["Gd", "2i", 0.1099, 0.3487, 0.2323], ["Gd", "2i", 0.1474, 0.1226, 0.7316], ["Mo", "2i", 0.2314, 0.814, 0.1336], ["Mo", "2i", 0.2742, 0.5929, 0.6289], ["O", "2i", 0.1047, 0.0173, 0.1795], ["O", "2i", 0.1236, 0.6516, 0.2006], ["O", "2i", 0.1586, 0.7932, 0.7003], ["O", "2i", 0.1688, 0.7291, 0.9612], ["O", "2i", 0.1729, 0.5091, 0.4547], ["O", "2i", 0.2125, 0.4184, 0.7009], ["O", "2i", 0.4609, 0.3527, 0.3276], ["O", "2i", 0.5031, 0.1323, 0.7937], ["Br", "2i", 0.2422, 0.014, 0.482], ["Br", "2i", 0.31, 0.2869, 0.0207]], "relaxed_in": "r²SCAN", "starting_structure": "a calculated one from the Materials Project"}, "values": {"sites": {"Gd1": {"Vzz_1e21_V_per_m2": 12.8, "asymmetry": 0.82, "isotope": "155Gd", "quadrupole_coupling_size_MHz": 393, "highest_NQR_line_MHz": 218}, "Gd2": {"Vzz_1e21_V_per_m2": -11.9, "asymmetry": 0.74, "isotope": "155Gd", "quadrupole_coupling_size_MHz": 367, "highest_NQR_line_MHz": 199}, "Mo1": {"Vzz_1e21_V_per_m2": 8.1, "asymmetry": 0.05, "isotope": "95Mo", "quadrupole_coupling_size_MHz": 4.31, "highest_NQR_line_MHz": 1.29}, "Mo2": {"Vzz_1e21_V_per_m2": 6.12, "asymmetry": 0.63, "isotope": "95Mo", "quadrupole_coupling_size_MHz": 3.26, "highest_NQR_line_MHz": 0.916}, "O1": {"Vzz_1e21_V_per_m2": -3.53, "asymmetry": 0.79, "isotope": "17O", "quadrupole_coupling_size_MHz": 2.19, "highest_NQR_line_MHz": 0.598}, "O2": {"Vzz_1e21_V_per_m2": -3.52, "asymmetry": 0.58, "isotope": "17O", "quadrupole_coupling_size_MHz": 2.18, "highest_NQR_line_MHz": 0.618}, "O3": {"Vzz_1e21_V_per_m2": 3.31, "asymmetry": 0.7, "isotope": "17O", "quadrupole_coupling_size_MHz": 2.05, "highest_NQR_line_MHz": 0.569}, "O4": {"Vzz_1e21_V_per_m2": 2.34, "asymmetry": 0.88, "isotope": "17O", "quadrupole_coupling_size_MHz": 1.45, "highest_NQR_line_MHz": 0.391}, "O5": {"Vzz_1e21_V_per_m2": 3.03, "asymmetry": 0.79, "isotope": "17O", "quadrupole_coupling_size_MHz": 1.87, "highest_NQR_line_MHz": 0.513}, "O6": {"Vzz_1e21_V_per_m2": -2.64, "asymmetry": 0.99, "isotope": "17O", "quadrupole_coupling_size_MHz": 1.63, "highest_NQR_line_MHz": 0.433}, "O7": {"Vzz_1e21_V_per_m2": 2.4, "asymmetry": 0.94, "isotope": "17O", "quadrupole_coupling_size_MHz": 1.48, "highest_NQR_line_MHz": 0.396}, "O8": {"Vzz_1e21_V_per_m2": -2.67, "asymmetry": 0.98, "isotope": "17O", "quadrupole_coupling_size_MHz": 1.66, "highest_NQR_line_MHz": 0.44}, "Br1": {"Vzz_1e21_V_per_m2": 8.67, "asymmetry": 0.3, "Vzz_axis": "towards a neighbouring O", "isotope": "79Br", "quadrupole_coupling_size_MHz": 64.7, "highest_NQR_line_MHz": 32.8}, "Br2": {"Vzz_1e21_V_per_m2": 12.0, "asymmetry": 0.16, "Vzz_axis": "at 21° to its shortest bond (to Gd)", "isotope": "79Br", "quadrupole_coupling_size_MHz": 89.4, "highest_NQR_line_MHz": 44.9}}}, "ground_state": {"method": "r²SCAN", "program": "dft", "energy_above_hull_meV_per_atom": 0, "magnetic_order": "ferrimagnetic", "kind_of_order_is_decided_in_this_method": false}, "notes_on_the_results": {"notes": ["By Löwdin's projections, Br1's p orbital along the axis of Vzz holds 1.75 electrons, and the two across it 1.85 each on average; Br2's p orbital along the axis of Vzz holds 1.74 electrons, and the two across it 1.87 each on average. These counts move charge from anions to cations, so they compare only between sites with like neighbours, and to about 0.03 electron. In our tests an imbalance of under 0.2 electron followed the gradient poorly.", "Where the asymmetry is near 1, Vzz's sign and axis say little.", "The remaining notes are on the crystal's structure and ground state.", "Learned potentials relaxed some other structures of this formula and put them higher, and DFT didn't calculate them, so one may still be lower.", "The magnetic order is undecided, since the lowest states are too close to rank with confidence. Its opposed Gd moments are equal, as in an antiferromagnet, and it counts as ferrimagnetic only because no symmetry relates their sites."]}, "run_times": {"this_property": ["r²SCAN single point with electric field gradients (28 atoms, 84 k-points, spin-polarised): 82 s on 16 vCPUs (AMD EPYC).", "r²SCAN single point (28 atoms, 84 k-points, spin-polarised): 1.8 min on 16 vCPUs (AMD EPYC).", "Together these used 51 vCPU-minutes."]}}